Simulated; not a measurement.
{"formula": "AgGaTe2", "space_group": "I-42d", "property": "relaxed structure and ground state", "method": {"name": "LDA", "program": "dft", "in_general": "The crystal is relaxed with density functional theory in a plane-wave PAW code, using LDA, the local density approximation, with spin. DFT starts from a learned potential's guess (PET-MAD or PET-OMat) where that lies near the starting structure, and from the starting structure too where the guess goes far. A few collinear magnetic orders are tried wherever a moment survives, and the relaxation keeps the starting symmetry unless such an order lowers it. All this is at 0 K, for perfectly ordered crystals, without zero-point energy, spin–orbit coupling, a Hubbard U or long-range dispersion forces.", "caveats": ["Spin–orbit coupling, which is left out, may narrow or close this gap. In our tests on 257 tellurides, pooled over methods from PBE and r²SCAN to hybrids and G₀W₀, it took 0.2 eV off the gap in the median, and up to 0.6.", "Its PAW files were made for PBE, and in tests two programs' LDA formation energies typically differed by 0.01 eV per atom, and by 0.02 in oxides."]}, "values": {"volume_Å3_per_atom": 28.83, "density_g_per_cm3": 6.23, "formation_energy_eV_per_atom": -0.209, "band_gap_eV": 0.26, "least_direct_gap_eV": 0.26, "magnetic_order": "none"}, "structure": {"cell": {"a": 6.193, "c": 12.027}, "sites": [["Ag", "4a", 0, 0, 0], ["Ga", "4b", 0, 0, 0.5], ["Te", "8d", 0.2623, 0.25, 0.125]], "relaxed_in": "LDA", "starting_structure": "a measured one from the Crystallography Open Database", "before_relaxation": {"space_group": "I-42d", "cell": {"a": 6.288, "c": 11.94}, "sites": [["Ag", "4a", 0, 0, 0], ["Ga", "4b", 0, 0, 0.5], ["Te", "8d", 0.26, 0.25, 0.125]]}}, "measured": ["Measured at an unlisted temperature: a = 6.288 Å and c = 11.940 Å (Hahn et al., Zeitschrift für anorganische und allgemeine Chemie, 1953; COD 1509354). The relaxed volume is 2.3% smaller. In the measured cell, the relaxed fractional coordinates put every atom within 0.02 Å of its measured place."], "notes_on_the_results": {"notes": ["Relaxed AgGaTe₂: space group I-42d, 8 atoms in the primitive cell, 28.83 Å³ per atom, 6.23 g/cm³", "Neighbours: Ag has 4 Te at 2.70 Å [AgTe₄ tetrahedron]. Ga has 4 Te at 2.61 Å [GaTe₄ tetrahedron]. Te has 2 Ga at 2.61 Å and 2 Ag at 2.70 Å.", "Formation energy: −0.209 eV per atom, from fcc Ag (space group Fm-3m), α-Ga (space group Cmce) and trigonal Te (space group P3_121).", "Magnetism: no moments survive from a start with parallel spins.", "Band gap (LDA): 0.26 eV, direct, at Γ. Spin–orbit coupling, which is left out, may narrow or close this gap. In our tests on 257 tellurides, pooled over methods from PBE and r²SCAN to hybrids and G₀W₀, it took 0.2 eV off the gap in the median, and up to 0.6."]}, "run_times": {"this_calculation": ["LDA single point, 5 runs (8 atoms): from 3 s (75 k-points, light settings) to 7 s (200 k-points) on 4 vCPUs (AMD EPYC), summing to 30 s.", "LDA relaxation (8 atoms, 75 k-points, 6 steps): 25 s on 4 vCPUs (AMD EPYC).", "LDA single point with band energies, 3 runs (8 atoms, 5×5×5 k-mesh): from 6 s (bands at 3 k-points) to 21 s (bands at 70 k-points) on 4 vCPUs (AMD EPYC), summing to 33 s.", "Together these used 5.9 vCPU-minutes."]}}